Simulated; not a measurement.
{"formula": "Rb2Pt3S4", "space_group": "Fmmm", "property": "point defect", "of": {"defect": "Rb vacancy"}, "method": {"name": "HSE06 supercell at one k-point, with the atoms held where r²SCAN+rVV10 left them after a search in PBEsol, and corrected for its size", "program": "VASP 6.6.1, with our DFT code for the band gap and the permittivities, and pydefect 0.10.1 for the correction", "known_error": "This sort of defect wasn't checked systematically, but donors' levels deeper than 0.1 eV were 0.3 eV from measured ones on average, and anion vacancies' 0.5 eV; it binds localised holes less deeply than our study in r²SCAN, by up to 2 eV in the widest gaps."}, "notes": ["Charges from +1 to −1 were calculated, in a supercell of 54 atoms whose images lie 10.9 Å apart. There, at one mean-value k-point, away from Γ, VASP relaxed five defect structures with PBEsol, and then, with r²SCAN+rVV10, the best at each charge that the defect held. A relaxation stops, often at its first step in the second functional, once it is predicted to gain under 4 meV more in the first or 8 meV in the second, and that gain is counted. One that runs out of steps may have up to 50 meV left. The size correction (after Kumagai and Oba) uses a static permittivity of 6.9 to 10.1 by axis.", "The remaining notes are on the crystal's structure and ground state.", "The gap in r²SCAN+rVV10 is typically 20 to 30% too narrow, by our tests."], "caution": "Some of these results are doubtful; see the notes after them.", "values": {"host_band_gap_eV": 2.37, "stable_charges": [0, -1], "further_charges_may_be_stable": true, "transition_levels": [{"charges": "0/-1", "above_valence_band_eV": null, "below_conduction_band_eV": null}]}, "structure": {"cell": {"a": 6.344, "b": 10.894, "c": 12.715}, "sites": [["Rb", "8i", 0, 0, 0.3479], ["Pt", "4a", 0, 0, 0], ["Pt", "8e", 0.25, 0.25, 0], ["S", "16m", 0, 0.1671, 0.1172]], "relaxed_in": "r²SCAN+rVV10", "starting_structure": "a measured one from the Crystallography Open Database"}, "ground_state": {"method": "r²SCAN+rVV10", "program": "our DFT code", "energy_above_hull_meV_per_atom": 16, "magnetic_order": "none"}, "notes_on_the_results": {"notes": ["VASP then ran HSE06 on two of the defect's structures and on the perfect cell, with the atoms held. Those are the states that were stable in r²SCAN or might become so, and the hybrid hasn't tested any other charge. The valence-band top is the perfect cell's highest level, moved by r²SCAN's step from its k-point to the true top, and the gap of 2.4 eV is HSE06's by our DFT code. These values leave out spin–orbit coupling, which narrows the ground state's gap by 0.02 eV.", "As the Fermi level rises through the gap, the defect's charge goes from 0 to −1. (0/−1) isn't settled: at a charge of 0, the study in r²SCAN, with self-interaction taken out, traps its hole, and the hybrid binds it less than that study does, and by under 0.6 eV if at all, on a structure from that study. It isn't known whether the defect can turn positive.", "Counting from the valence-band top, the study from r²SCAN+rVV10's energies, in the same gap, has (0/−1) at 0.45 eV. That study's energy at a charge of 0 isn't plain r²SCAN's, whose self-interaction tends to spread a carrier. The trapped hole's energy is taken from its orbital, as calculated in the same structure without that carrier.", "At a charge of −1, its 8 nearest S (at first 3.45 to 3.68 Å away) move by under 0.05 Å on average, its 6 nearest Pt (at first 3.70 Å away) move about 0.05 Å outwards, and its 3 nearest Rb (at first 3.87 to 4.03 Å away) move about 0.3 Å inwards.", "With self-interaction taken out, the study in r²SCAN traps a hole 0.45 eV from the valence-band top, at a charge of 0. Methods can differ by half an eV or more on such a carrier, even on one structure.", "These further numbers aren't settled. A state at a charge of 0 isn't counted, since a carrier is bound less than in r²SCAN with its self-interaction taken out. If it is counted, then by HSE06's own states, at 0 and −1, (0/−1) lies 0.27 eV above the valence-band top. The energy of so spread a hole depends on the cell. At its one k-point, the perfect crystal's highest filled level lies 0.11 eV below the valence-band top, and the hole gains up to 0.10 eV by exchange with itself.", "No starting structure put a second hole into the first one's distortion, so a state with two may lie lower than any here, which would deepen its level or add one.", "Another form of this crystal is 1 meV per atom lower, so this one may be unstable to a distortion that this supercell can't hold."]}, "run_times": {"this_property": ["Our DFT code, r²SCAN single point, 2 runs (9 atoms): 6 s (45 k-points) and 10 s (180 k-points) on 4 vCPUs (AMD EPYC).", "Our DFT code, r²SCAN single point with band energies, 3 runs (9 atoms, 45 k-points): from 6 s (bands at 15 k-points) to 13 s (bands at 60 k-points) on 4 vCPUs (AMD EPYC), summing to 27 s.", "Our DFT code, HSE06 single point with band energies (9 atoms, 45 k-points, bands at 6 k-points): 73 s on 16 vCPUs (Intel Xeon).", "Our DFT code, r²SCAN single point with band energies (9 atoms, 5×5×5 k-mesh, bands at 4 k-points): 12 s on 4 vCPUs (Intel Xeon).", "Our DFT code, r²SCAN DFPT Γ-point phonons, permittivity and Born charges with their ground state (9 atoms, 105 k-points, further k-points of its own for the field's response): 27 s on 16 vCPUs (AMD EPYC).", "pydefect, finite-size charge corrections, 9 runs: 2 to 4 s each on 4 vCPUs (AMD EPYC), summing to 27 s.", "Its runs, timed or not, include those on the perfect crystal, and the semilocal search for the defect's structures."]}}